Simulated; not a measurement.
{"formula": "BaInSb", "space_group": "P3m1", "property": "band gap", "method": {"name": "HSE06, without phonons or spin–orbit coupling, but for the values that name the coupling", "program": "dft", "known_error": "In our tests on 27 semiconductors to which it gave under 1 eV, HSE06 missed the measured gap by 0.2 eV on average."}, "notes": ["HSE06's band edges were sought on its k-mesh, at points where the ground state's bands lie at or near their edges, and where its own levels pointed to a narrower gap. So a place that symmetry doesn't fix is usually taken from those bands, and is only rough.", "The change that spin–orbit coupling makes to the gap is from HSE06 made self-consistent with it.", "In our tests on 16 gaps under 4 eV, HSE06 with the coupling was 0.2 eV narrower than measured on average, and it can be 1 eV narrower in an ionic crystal.", "Coordinates of k are in the reciprocal axes of the conventional cell."], "values": {"band_gap_eV": 0.63, "gap_type": "indirect", "valence_top_at": "near k = (0.1, 0, 0.38)", "conduction_bottom_at": "near k = (0.47, 0, 0.13)", "least_direct_gap_eV": 0.83, "least_direct_gap_at": "near k = (0.1, 0, 0.38)", "band_gap_with_spin_orbit_eV": 0.55, "least_direct_gap_with_spin_orbit_eV": 0.7}, "structure": {"cell": {"a": 4.765, "c": 5.455}, "sites": [["Ba", "1a", 0, 0, 0], ["In", "1b", "1/3", "2/3", 0.386], ["Sb", "1c", "2/3", "1/3", 0.6018]], "relaxed_in": "r²SCAN+rVV10", "starting_structure": "a calculated one from the Alexandria database"}, "ground_state": {"method": "r²SCAN+rVV10", "program": "dft", "energy_above_hull_meV_per_atom": 65, "band_gap_eV": 0.56, "band_gap_with_spin_orbit_eV": 0.49, "magnetic_order": "none"}, "notes_on_the_results": {"notes": ["The remaining notes are on the crystal's structure and ground state.", "Another structure of this formula, one from Alexandria in space group Pnma, lies 65 meV per atom below the crystal."]}, "run_times": {"this_property": ["HSE06 single point with band energies, 2 runs (3 atoms): 8 s (36 k-points, bands at 2 k-points) and 12 s (144 k-points, bands at 4 k-points) on 16 vCPUs (Intel Xeon).", "HSE06+SOC single point with band energies (3 atoms, 36 k-points, bands at 2 k-points): 76 s on 16 vCPUs (Intel Xeon).", "Together these used 26 vCPU-minutes."]}}